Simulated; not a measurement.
{"formula": "Ca8IrPd2", "space_group": "Cm", "property": "Mössbauer parameters", "of": {"nucleus": "193Ir"}, "method": {"name": "r²SCAN", "program": "dft", "known_error": "These runs use's own PAW data, which differ from the ground state's."}, "notes": ["Spin–orbit coupling is left out, which can move the gradients at and beside Ir. In our tests it moved some heavy elements' by next to nothing, and Bi's in Bi₂Se₃ by over half."], "structure": {"cell": {"a": 8.478, "b": 13.125, "c": 6.537, "beta": 112.89}, "sites": [["Ca", "2a", 0, 0, 0], ["Ca", "2a", 0.3122, 0, 0.6278], ["Ca", "4b", 0.1348, 0.3079, 0.7724], ["Ca", "4b", 0.3685, 0.3723, 0.3842], ["Ca", "4b", 0.4412, 0.1352, 0.1678], ["Ir", "2a", 0.6493, 0, 0.0146], ["Pd", "4b", 0.1897, 0.1872, 0.3663]], "relaxed_in": "r²SCAN", "starting_structure": "a calculated one from the Alexandria database"}, "values": {"sites": {"Ir": {"isomer_shift_mm_per_s": 2.4, "quadrupole_splitting_mm_per_s": -1.0, "Vzz_1e21_V_per_m2": -6.46, "asymmetry": 0.11, "Vzz_axis": "at 70° to its shortest bond (to Ca)"}}}, "ground_state": {"method": "r²SCAN", "program": "dft", "energy_above_hull_meV_per_atom": 72, "magnetic_order": "none"}, "notes_on_the_results": {"notes": ["The parameters are for atoms at rest. Velocities are for the γ ray of 73 keV. The splitting has the sign of eQVzz, for the ground level's tabulated quadrupole moment Q of +751 mb (Stone, IAEA, INDC(NDS)-0833, 2021).", "By Löwdin's projections in the DFT code, Ir's d orbitals hold 8.42 electrons, and dxy + dx²−y² − (dxz + dyz)/2 − dz² is −0.01, with z along the axis of Vzz. These counts move charge from anions to cations, so they compare only between sites with like neighbours, and to about 0.03 electron. A positive imbalance makes Vzz more positive, but uneven p orbitals, which aren't counted, often outweigh it.", "The isomer shift is against Ir metal, from the density at the nucleus by a straight line that is fitted to the measured shifts of 7 sites. So few sites make the known error itself unsure, and five of them are complex ions, which we calculated in salts of our own choice."]}, "run_times": {"this_property": ["r²SCAN single point with electric field gradients (11 atoms, 576 k-points): 4.4 min on 4 vCPUs (Intel Xeon).", "r²SCAN single point with electric field gradients on a coarser k-mesh as a check (11 atoms, 270 k-points): 2.5 min on 4 vCPUs (Intel Xeon).", "r²SCAN single point (11 atoms, 270 k-points): 27 s on 16 vCPUs (AMD EPYC).", "Together these used 35 vCPU-minutes."]}}